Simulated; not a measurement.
{"property": "capture of carriers at a defect's level", "host": "α-quartz SiO₂", "formula": "SiO2", "space_group": "P3_221", "defect": "C on a site of Si next to Mg on a site of Si", "symbol": "C_Si–Mg_Si", "level": "(0/-1)", "method": "Every value is calculated by DFT, and not measured, in our plane-wave PAW DFT code. Each is under its method's name: the screened hybrid HSE06; DD-r²SCAN, which is r²SCAN with a share of 1/ε∞ = 0.417 of unscreened exact exchange; the middle-range hybrid HISS; or plain r²SCAN, whose gap is too narrow. The cell has 144 sites, on r²SCAN's lattice, with one mean-value k-point and smooth cutoffs centred on 510 eV (HSE06 and HISS) and 540 eV (DD-r²SCAN and r²SCAN). Each charge's start came from a search of many sites, shapes and spins in r²SCAN and HSE06, on an earlier build. HSE06 relaxed those starts. To find two states that a downhill path joins, one charge's structure is then given the other charge and relaxed. Each method relaxed both states at those spins, and followed each along the line through the minima, with closed shells kept unpolarised. Lower electronic states were searched for at both minima's structures, and not at the other points. The points take a looser SCF tolerance than the default, which moved a test's energy by under 0.2 meV. Where the carrier leaves its orbital on the defect, the difference of the two curves is extended as a straight line. Levels have Kumagai and Oba's correction (Phys. Rev. B 89, 195205), and count from that method's own band edges. The ions beyond the cell are added, as a second vibration that a point charge displaces, to the relaxation energies, Huang–Rhys factors, light, barriers and cross-sections. Cross-sections follow Alkauskas, Yan and Van de Walle (Phys. Rev. B 90, 075202), on each method's anharmonic curves. All take HSE06's electron–phonon coupling with the bands within 26 meV of the edge, uncorrected for the cell's charge, and a point charge's Sommerfeld factor at HSE06's harmonic mean mass. That analysis is by our own code. There is no spin–orbit coupling, dispersion term, vibrational entropy or narrowing of the gap by vibrations.", "lab_check": {"result": "This kind missed most of the marks that were set before it was compared with measurements. Only its levels passed. The figures are HSE06's, mostly for Si, Ge and GaN, and no gate oxide or silicon nitride was checked.", "levels": "Passed in HSE06 and DD-r²SCAN, and missed in the other two. 55 of 57 were found, and missed by 0.13 eV on average (10% of the gap), and by up to 0.67. DD-r²SCAN's missed by 0.13, HISS's by 0.18 and r²SCAN's by 0.28. Differences within a host missed by 0.14 eV, which is 90% of their mean size, though those over 0.2 eV had the right sign in 93% of pairs. The only three in oxides (Ga₂O₃ and ZnO) were all about 0.4 eV too shallow (34 to 71% of their depth). HSE06's gaps of GaN and AlN are 8% too narrow, and the other hybrids' 5 to 16% too wide. Oxides' gaps may be further off.", "relaxation_energies": "Missed. 20 were too large by 0.17 eV on average (53% of the measured mean), as an offset and not a factor, and the other hybrids' were larger still. In GaN about 0.07 eV of that comes from how the measured ones are defined. Changes within a host were good to 28%, and those over 0.1 eV had the right sign in 96% of pairs. Ten phonon energies were 37% too low, largely as they leave out the ions beyond the cell.", "light": "Missed. All 16 energies were too low, by 0.45 eV on average (17%; DD-r²SCAN's missed by 12% and HISS's by 11%) and by up to 1.3 in ZnO, though changes over 0.2 eV within a host all had the right sign. Ten widths in GaN were within 11% on average, but their order was unreliable.", "cross_sections": "Missed badly. 30 of 44 got a value. The 16 that release under three times their relaxation energy were off by a median factor of 10, and by up to 10⁵. The other 14 were off by a median factor of about 6,000, and by up to 10¹⁰ or more, nearly all too low, as were all 7 at attractive centres.", "barriers": "Missed. The cross-sections' own had a value for only 11, which missed by 0.02 eV on average, or as much as their size. Of the 16 classical barriers on the curves, 8 were under 0.1 eV, and the rest were 0.12 to 2.3 eV. So a high barrier or a small cross-section here doesn't show that the real capture is slow."}, "known_error": "A random sample, of 69 levels of 25 defects, was repeated in HSE06 in a cell about twice as large, at one k-point. In gaps over 2 eV the levels moved by 0.3% of the gap on average, the relaxation energies by 1.5% of their mean and the barriers by 5% of theirs. In narrower gaps those were 1.3%, 7% and 27%, the last mostly in a few cases. Cross-sections typically moved under twofold, but at worst by over 10⁵ (in Ge). By the later, fuller set of those repeats, about one in nine distances between the minima, and one in seven Huang–Rhys factors, moved by 10% or more. Searching 26 crossings in all coordinates changed their barriers by about 20% of their mean, and lowered 5 by over 0.1 eV. In a small cell, VASP's HSE06 repeated 172 sums of the two relaxation energies to 0.3% of their mean in the wider gaps, and to 0.5% in the narrower. In one more it ended in another electronic state, and was 55% higher. A barrier that rests on an extended curve is rough. Searching 61 defects again, with three times the random moves, found a lower state at 7 of their 183 stable charges (4%).", "definitions": "Q is the mass-weighted distance along the straight line from the higher charge's minimum (x = 0) to the lower's (x = 1). A charge's relaxation energy is its energy at the other's structure above its own minimum. Its phonon energy is from the cell's curvature along Q about that minimum, and its Huang–Rhys factor counts the phonons in its relaxation. A barrier on the curves is the least classical energy at which the two states meet, with the carrier at its band's edge. Tunnelling or a crossing off the line can make a real activation energy far lower, and a repulsive centre's field adds to it. Marcus's is (released − λ)²/4λ, for the mean relaxation energy λ, where the two are within twofold. A capture is inverted if it releases more than the final charge's relaxation energy. Light's energies are vertical ones, between the level and that band's edge. They're given where they lie in the gap and both charges keep the carrier on the defect, and don't show that it glows. A width is at half height, for a Gaussian. It takes one vibration along the line for all those in the cell, and so is narrower than they would give wherever soft and stiff ones both take part. A cross-section is for direct capture by many phonons alone, into one final structure, and is the coefficient over √(3kT/m), with the density-of-states mass. It leaves out capture through excited or hydrogen-like states, other vibrations, Auger capture and light, so a real one can be far larger. The carrier is taken to be in its band, though many oxides trap holes by themselves. A host's atom between the sites, with an empty site beside it, has sometimes just swung aside by about 1 Å, with its bonds whole. A small v is a vacancy.", "notes_with_values_in_HSE06_unless_they_name_another_method": ["Some of these results are doubtful; see the notes after them."], "band_gap_eV": {"HSE06": 7.82, "DD-r²SCAN": 10.58, "HISS": 8.97, "r²SCAN": 6.61}, "level_above_valence_band_eV": {"HSE06": 2.95, "DD-r²SCAN": 4.23, "HISS": 3.55, "r²SCAN": 1.83}, "distance_between_the_minima_u½Å": {"HSE06": 8.28, "DD-r²SCAN": 9.27, "HISS": 9.17, "r²SCAN": 7.75}, "longest_move_of_an_atom_Å": {"HSE06": 0.9, "DD-r²SCAN": 0.97, "HISS": 0.94, "r²SCAN": 0.78}, "part_of_each_relaxation_energy_from_ions_beyond_the_cell_eV": 0.33, "states": [{"charge": 0, "net_spin_μB": 0, "structure_in_HSE06": "One Mg lies between the sites, with 4 O at 1.91 to 2.09 Å. One C lies 0.93 Å from a 4-fold site of Si, with 3 O at 1.22 to 1.31 Å. A 4-fold site of Si is empty, 1.32 Å from the Mg and 3.40 Å from the C. Those two atoms are 2.83 Å apart. Of the host's other atoms, these have drawn together: O–O from 2.65 to 1.44 Å.", "relaxation_energy_eV": {"HSE06": 2.81, "DD-r²SCAN": 3.95, "HISS": 3.76, "r²SCAN": 1.62}, "phonon_energy_meV": {"HSE06": 47, "DD-r²SCAN": 53, "HISS": 54, "r²SCAN": 37}, "Huang_Rhys_factor": {"HSE06": 56.0, "DD-r²SCAN": 71.0, "HISS": 66.0, "r²SCAN": 38.0}}, {"charge": -1, "net_spin_μB": 1, "structure_in_HSE06": "One Mg lies between the sites, with 4 O at 1.84 to 2.02 Å. One C lies 0.90 Å from a 4-fold site of Si, with 3 O at 1.21 to 1.31 Å. A 4-fold site of Si is empty, 1.10 Å from the Mg and 3.38 Å from the C. Those two atoms are 2.80 Å apart.", "relaxation_energy_eV": {"HSE06": 4.75, "DD-r²SCAN": 5.52, "HISS": 5.34, "r²SCAN": 4.43}, "phonon_energy_meV": {"HSE06": 15, "DD-r²SCAN": 17, "HISS": 16, "r²SCAN": 17}, "Huang_Rhys_factor": {"HSE06": 290.0, "DD-r²SCAN": 320.0, "HISS": 310.0, "r²SCAN": 250.0}}], "electron_capture": {"reaction": "C_Si–Mg_Si(0) + e⁻ → C_Si–Mg_Si(-1)", "centre": "neutral", "energy_released_eV": {"HSE06": 4.87, "DD-r²SCAN": 6.35, "HISS": 5.42, "r²SCAN": 4.78}, "barrier_rests_on_an_extended_curve_in": "DD-r²SCAN and r²SCAN", "barrier_on_the_curves_eV": {"HSE06": 0.0, "DD-r²SCAN": 0.05, "HISS": 0.0, "r²SCAN": 0.01}, "Marcus's_barrier_eV": {"HSE06": 0.08, "DD-r²SCAN": 0.14, "HISS": 0.04}, "emitted_light_eV": {"HSE06": 0.12, "DD-r²SCAN": 0.84, "HISS": 0.08, "r²SCAN": 0.34}, "absorbed_light_that_frees_the_carrier_eV": {"HSE06": 7.68, "DD-r²SCAN": 10.31, "r²SCAN": 6.39}, "no_cross_section": "No usable electron–phonon coupling was obtained."}, "hole_capture": {"reaction": "C_Si–Mg_Si(-1) + h⁺ → C_Si–Mg_Si(0)", "centre": "attractive", "energy_released_eV": {"HSE06": 2.95, "DD-r²SCAN": 4.23, "HISS": 3.55, "r²SCAN": 1.83}, "barrier_on_the_curves_eV": {"HSE06": 0.01, "DD-r²SCAN": 0.03, "HISS": 0.02, "r²SCAN": 0.03}, "Marcus's_barrier_eV": {"HSE06": 0.05, "DD-r²SCAN": 0.01, "HISS": 0.05}, "emitted_light_eV": {"HSE06": 0.14, "DD-r²SCAN": 0.27, "r²SCAN": 0.22}, "absorbed_light_that_frees_the_carrier_eV": {"HSE06": 7.7, "DD-r²SCAN": 9.75, "HISS": 8.89, "r²SCAN": 6.26}, "doubts_on_the_cross_section": "A value over 1.0e-14 cm² passes what s-wave scattering allows at 300 K, so it only shows that the capture is very fast.", "direct_multiphonon_cross_section_at_300_K_cm²": {"HSE06": 2.2e-11, "DD-r²SCAN": 1.6e-11, "HISS": 2.9e-11, "r²SCAN": 9.4e-12}, "its_range_among_the_hybrids_in_decades": 0.3, "in_HSE06": {"coupling_eV_per_u½Å": 0.036, "coupling_taken_at": "C_Si–Mg_Si(0)", "Sommerfeld_factor_at_300_K": 63.0, "coefficient_at_300_K_cm³_per_s": 0.00012, "cross_section_cm²": {"150 K": 4.3e-11, "450 K": 1.5e-11}, "its_activation_energy_near_300_K_eV": -0.03}}, "agreement_between_methods": {"the_level_lies": {"in the gap's lower half": "HSE06, DD-r²SCAN, HISS and r²SCAN"}, "the_lower_barrier_on_the_curves_is": {"neither, within 0.05 eV or both too high": "HSE06, DD-r²SCAN, HISS and r²SCAN"}, "the_electron's_capture_is": {"inverted": "HSE06, DD-r²SCAN, HISS and r²SCAN"}, "the_hole's_capture_is": {"inverted": "HSE06, DD-r²SCAN and r²SCAN", "not inverted": "HISS"}, "range_of_λ_among_the_hybrids_as_percent_of_its_mean": 22}, "atoms_in_HSE06": {"orbital_that_takes_the_carrier": "By Löwdin's projections at x = 0.5 and one k-point, which can make like atoms differ, it has 47% on O5 (mostly p) and 34% on O2 (mostly p), and 1% on the half of the atoms that is furthest from the defect.", "bonds_and_near_distances_that_change_most_Å_from_0_to_-1": ["O2–O5 1.442 → 2.691", "O8–Mg1 2.543 → 3.018", "O2–Mg1 2.091 → 1.843", "Si2–O2 1.702 → 1.544", "Si1–O5 1.713 → 1.646", "O7–Mg1 1.915 → 1.977"], "columns": "atom | place at x = 0, in Å from the defect's middle | move to x = 1, in Å | moments at x = 0 and 1, in μB | Bader charges likewise", "nearest_atoms": ["Mg1 | -0.43 -0.82 0.16 | 0.30 -0.02 -0.09 | 0.00 0.00 | 1.77 1.76", "C1 | -0.32 1.82 -0.87 | -0.04 -0.02 0.01 | 0.00 0.00 | 2.45 2.44", "O1 | 0.09 1.09 0.02 | 0.06 0.07 0.02 | 0.00 0.00 | -1.32 -1.31", "O2 | 1.36 -1.90 0.05 | -0.18 -0.02 -0.69 | 0.00 0.07 | -0.88 -1.60", "O3 | 0.25 1.85 -2.05 | -0.12 -0.06 -0.04 | 0.00 0.00 | -1.42 -1.43", "O4 | -1.33 2.62 -0.70 | -0.06 -0.05 0.03 | 0.00 0.00 | -1.42 -1.42", "O5 | 2.36 -1.11 0.72 | -0.10 0.64 0.62 | 0.00 0.82 | -0.82 -0.91", "O6 | -0.30 -1.33 1.99 | -0.08 -0.12 -0.15 | 0.00 0.00 | -1.65 -1.65", "O7 | -1.38 -0.72 -1.50 | -0.05 0.15 0.10 | 0.00 0.00 | -1.66 -1.65", "O8 | -2.69 -0.75 1.33 | -0.14 0.10 0.09 | 0.00 0.00 | -1.69 -1.68", "Si1 | 3.08 -1.37 2.25 | 0.10 0.18 0.25 | 0.00 0.04 | 3.32 3.32", "Si2 | 1.99 -3.13 -0.93 | -0.10 -0.06 -0.21 | 0.00 0.01 | 3.33 3.33", "O9 | 3.11 -0.07 3.26 | 0.16 0.00 0.42 | 0.00 0.04 | -1.66 -1.66"]}, "curves_in_HSE06": {"columns": "x | Q in u½Å | the cell's energy in eV above its own minimum, of C_Si–Mg_Si(0) | of C_Si–Mg_Si(-1). Brackets mark a point that the curve leaves out, as one charge's electrons are changing their state there or before it, and a dash one that wasn't obtained.", "points": ["-0.32 | -2.64 | 2.603 | –", "-0.24 | -2.01 | 1.418 | –", "-0.17 | -1.38 | 0.623 | –", "-0.10 | -0.86 | 0.224 | (5.539)", "0.00 | 0.00 | 0.000 | 4.417", "0.12 | 1.04 | 0.225 | 2.787", "0.25 | 2.07 | 0.717 | 1.646", "0.38 | 3.11 | 1.262 | 0.944", "0.50 | 4.14 | 1.714 | 0.524", "0.62 | 5.18 | 1.994 | 0.271", "0.75 | 6.21 | 2.173 | 0.116", "0.88 | 7.25 | 2.324 | 0.029", "1.00 | 8.28 | 2.480 | 0.000", "1.27 | 10.56 | 2.923 | 0.156", "1.53 | 12.68 | 3.545 | 0.630", "1.77 | 14.66 | (4.394) | 1.438", "2.00 | 16.56 | – | 2.645"]}, "host_crystal": {"primitive_cell_Å": ["4.9192 0.0000 0.0000", "-2.4596 4.2602 0.0000", "0.0000 0.0000 5.4160"], "supercell_matrix": [[-2, 1, 0], [-2, -3, 0], [2, 1, 2]], "nearest_image_Å": 13, "means_over_directions_in_r²SCAN": {"optical_permittivity": 2.4, "static_permittivity": 4.5, "mean_longitudinal_optical_phonon_meV": 124}, "masses_of_one_band_and_valley_in_HSE06": {"electron": {"density_of_states": 0.49, "harmonic_mean": 0.49}, "hole": {"density_of_states": 4.2, "harmonic_mean": 3.0}}}, "notes_on_the_results": {"notes_with_values_in_HSE06_unless_they_name_another_method": ["In C_Si–Mg_Si(0), Mg has left its site.", "In r²SCAN the search's lowest C_Si–Mg_Si(0) had a net spin of 2 μB, but that method's values here are at HSE06's spin.", "At the other charge's structure C_Si–Mg_Si(0) has a lower electronic state than the one whose values are given: by 1.16 eV in HSE06 (net spin 2 μB), 2.28 eV in DD-r²SCAN (net spin 2 μB), 1.72 eV in HISS (net spin 2 μB) and 0.65 eV in r²SCAN (net spin 2 μB).", "This C_Si–Mg_Si(-1) lies 0.46 eV above the lowest that was found at that charge, and so is metastable. The level between the two charges' lowest states is at 2.50 eV from the valence band's edge.", "In C_Si–Mg_Si(-1), Mg has left its site.", "In HSE06, DD-r²SCAN, HISS and r²SCAN an atom moves by over 0.6 Å, so one straight vibration describes the change only roughly.", "A level that involves a strongly relaxed state can depend on the cell. "]}, "run_times": ["HSE06 relaxation and search for lower electronic states in our DFT code, 4 runs (144 atoms): 19 to 33 s each on one H100.", "HSE06 in our DFT code: both charges' relaxations, the points of both curves, and the searches for lower electronic states (144 atoms): 248 s on one H100.", "HSE06 relaxation of the perfect supercell, and band edges in the primitive cell, in our DFT code (144 atoms): 15 s on one H200.", "HSE06 electron–phonon couplings with the band edges in our DFT code (144 atoms): 59 s on one H100.", "DD-r²SCAN in our DFT code: both charges' relaxations, the points of both curves, and the searches for lower electronic states (144 atoms): 403 s on one H100.", "DD-r²SCAN relaxation of the perfect supercell, and band edges in the primitive cell, in our DFT code (144 atoms): 14 s on one H200.", "HISS in our DFT code: both charges' relaxations, the points of both curves, and the searches for lower electronic states (144 atoms): 287 s on one H100.", "HISS relaxation of the perfect supercell, and band edges in the primitive cell, in our DFT code (144 atoms): 24 s on one H200.", "r²SCAN in our DFT code: both charges' relaxations, the points of both curves, and the searches for lower electronic states (144 atoms): 688 s on 32 vCPUs (Intel Xeon 6975P-C).", "r²SCAN relaxation of the perfect supercell, and band edges in the primitive cell, in our DFT code (144 atoms): 10 s on 32 vCPUs (AMD EPYC)."]}